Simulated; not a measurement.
{"formula": "Fe3Ir", "space_group": "P4/mmm", "property": "relaxed structure and formation energy", "method": {"name": "r²SCAN", "program": "dft", "known_error": "On magnetic metals in our tests, it missed measured formation enthalpies by 0.08 eV per atom and volumes by 2% on average. Its competing phases and elements may have used any of our builds. Put on one zero, their energies agreed within 0.13 meV per atom in nine of ten, but about one magnetic run in fifty ended in another state."}, "notes": ["A learned potential took the relaxation's first steps, and DFT finished it. No distortion of lower symmetry was looked for, except any that an order of spins or orbitals brings, so the crystal may be unstable against one.", "The values with spin–orbit coupling rest on a further run, with no atom moved and the spins started along c. All the others leave it out.", "The hull is built from a list of measured and predicted phases of these elements, in the same method. Most of those were relaxed by a learned potential and then loosely by DFT, which in a few left the potential's cell as it was.", "In our tests the cohesive energies of 22 transition metals missed by 0.4 eV per atom on average, and a compound carries its elements' errors in proportion.", "The states at the Fermi level are averaged over about 0.1 eV.", "A label such as Fe1 counts that element's sites, in the structure's order.", "The formation energy is relative to ferromagnetic bcc Fe and fcc Ir.", "r²SCAN puts the magnetic metals Cr, Fe and Co too low in energy beside many of their compounds, so one that has been made can seem unstable, most of all where that element is among its competing phases. In our tests, the formation energies of CoSb, Co₂P, Zr₂Co, HfCo₂, FeGe, FeSi and Cr₃Si lay about 0.1 to 0.2 eV per atom above measured ones, but those of Pt's alloys with Cr or Fe (CrPt₃, FePt, FePt₃ and Fe₃Pt) lay about as far below.", "The magnetic orders were compared without spin–orbit coupling, which is strong on Ir, and can change which is lowest.", "r²SCAN can give a metal moments that are too large, or that the real one lacks, and can choose the wrong order."], "caution": "Some of these results are doubtful; see the notes after them.", "structure": {"cell": {"a": 2.931, "c": 5.899}, "sites": [["Fe", "1a", 0, 0, 0], ["Fe", "2h", 0.5, 0.5, 0.239], ["Ir", "1b", 0, 0, 0.5]], "relaxed_in": "r²SCAN", "before_relaxation": {"source": "a calculated one from the Alexandria database", "space_group": "P4/mmm", "cell": {"a": 2.929, "c": 5.93}, "sites": [["Fe", "1a", 0, 0, 0], ["Fe", "2h", 0.5, 0.5, 0.2352], ["Ir", "1b", 0, 0, 0.5]]}}, "values": {"formation_energy_eV_per_atom": -0.145, "energy_above_hull_meV_per_atom": 19, "cohesive_energy_eV_per_atom": 5.42, "band_gap_eV": 0.0, "states_at_fermi_level_per_eV_per_atom": 0.34, "unenhanced_sommerfeld_coefficient_mJ_per_K2_per_mol_of_atoms": 0.8, "density_g_per_cm3": 11.79, "volume_Å3_per_atom": 12.67, "magnetic_order": "ferromagnetic", "kind_of_order_is_decided_in_this_method": true, "net_moment_μB_per_formula_unit": 9.59, "formation_energy_with_spin_orbit_eV_per_atom": -0.143, "band_gap_with_spin_orbit_eV": 0.0, "states_at_fermi_level_with_spin_orbit_per_eV_per_atom": 0.34, "dimensions_of_bonding": 3, "is_polar": false, "nearest_neighbours_Å": {"Fe–Fe": 2.51, "Fe–Ir": 2.58}, "neighbours": {"Fe1": "12 Fe (8 at 2.51 and 4 at 2.93 Å) and 2 Ir at 2.95 Å", "Fe2": "9 Fe (4 at 2.51, 1 at 2.82 and 4 at 2.93 Å) and 4 Ir at 2.58 Å", "Ir": "10 Fe (8 at 2.58 and 2 at 2.95 Å) and 4 Ir at 2.93 Å"}, "lowest_mixture_of_other_formulas": [{"formula": "Fe13Ir3", "space_group": "P4/mmm", "share_of_atoms": 0.8, "formation_energy_eV_per_atom": -0.133, "structure_is_by_analogy": true}, {"formula": "FeIr", "space_group": "Pm-3m", "share_of_atoms": 0.2, "formation_energy_eV_per_atom": -0.2, "structure_is_by_analogy": true}], "energy_above_that_mixture_meV_per_atom": 1}, "notes_on_the_results": {"notes": ["The crystal lies 19 meV per atom above another structure of this formula, one built by analogy with a form of Fe₃Co, in space group P4/mmm too but with its atoms arranged differently. That structure has a formation energy of −0.164 eV per atom and 12.7 Å³ per atom, and is listed with 4 atoms in its primitive cell. On its own mesh of k-points, that structure's gap is zero in r²SCAN."]}, "run_times": {"relaxation_and_ground_state": ["The learned potential PET-OMat, first guess at the structure, which DFT may not use (4 atoms): 6 s on 4 vCPUs (AMD EPYC).", "r²SCAN single point, 18 runs: from 6 s (4 atoms, 576 k-points, light settings) to 31 s (8 atoms, 864 k-points, spin-polarised) on 4 vCPUs (Intel Xeon), summing to 5.1 min.", "r²SCAN relaxation (4 atoms, 810 k-points, spin-polarised, 8 steps): 31 s on 4 vCPUs (Intel Xeon).", "r²SCAN relaxation, 4 runs (spin-polarised): from 14 s (8 atoms, 400 k-points, 7 steps) to 25 s (4 atoms, 4,096 k-points, 6 steps) on 16 vCPUs (Intel Xeon), summing to 79 s.", "r²SCAN single point (4 atoms, 576 k-points, spin-polarised, light settings): 25 s on 4 vCPUs (Intel Xeon).", "r²SCAN single point with band energies (4 atoms, 4,096 k-points, bands at 364 k-points, spin-polarised): 18 s on 16 vCPUs (Intel Xeon).", "r²SCAN single point with density of states (4 atoms, 2,744 k-points, spin-polarised): 33 s on 4 vCPUs (Intel Xeon).", "r²SCAN+SOC single point with density of states (4 atoms, 2,744 k-points): 23 s on 16 vCPUs (Intel Xeon).", "Together these used 59 vCPU-minutes."]}}